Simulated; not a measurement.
{"series": "recombinative desorption, as the cover of the other sites changes (reaction: I* + H* → HI(g); crystal: Si; face: (001)-2×1; at the two atoms of one dimer (Ge–I and Ge–H))", "what_changes": "the cover of the other sites", "about": "These values are gathered from the members' own records, and the series may have further members that aren't given here. A pair of members is compared in the methods that have both. The methods disagree on it if two put it in opposite orders, each by more than any stated margin, and it's otherwise too close to tell if one is within that margin. Signs are counted likewise. A percentage is null where the mean size is within the margin. Agreement between methods doesn't show that they're right.", "quantities": [{"quantity": "the largest rise on the whole way from the reactants to the products, any desorption included, in eV", "methods_and_checks": [{"for": ["H"], "about": "Plane-wave PAW DFT on slabs in the DFT code, with no zero-point terms. A learned potential proposed the structures, r²SCAN+rVV10 converged them, and any other method is a single point on those. This sort of step missed our check against measurements. Against 6 measured barriers to the desorption of H₂ from Si, Ge and diamond, and of HCl and HBr from Ge, with zero-point terms added and the lowest of our mechanisms for each, r²SCAN+rVV10 was off by 0.33 eV on average (15% of their mean size), and too high in 4. On the same structures the error was 0.34 eV (15%) in HSE06-D3(BJ), 0.43 eV (19%) in rev-vdW-DF2, 0.49 eV (21%) in RPBE. Of 8 differences over 0.3 eV between those cases, r²SCAN+rVV10 had the right sign in 8, and was off by 0.63 eV (39%) on average. Most of the references rest on desorption peaks with an assumed prefactor, and are uncertain by about 15%. The largest misses, on diamond, are each for one mechanism. RPBE has no dispersion term, so can put a state that dispersion binds, as it does a large adsorbed molecule, far too high. The methods' agreement is therefore also counted without it. A value “on a cluster” is a hybrid's on the slab, corrected to the named method on a cluster that is cut from it, and so isn't independent of that hybrid's."}, {"for": ["none"], "about": "Plane-wave PAW DFT on slabs in the DFT code, with no zero-point terms. A learned potential proposed the structures, r²SCAN+rVV10 converged them, and any other method is a single point on those. This sort of step missed our check against measurements. Against 6 measured barriers to the desorption of H₂ from Si, Ge and diamond, and of HCl and HBr from Ge, with zero-point terms added and the lowest of our mechanisms for each, r²SCAN+rVV10 was off by 0.33 eV on average (15% of their mean size), and too high in 4. On the same structures the error was 0.34 eV (15%) in HSE06-D3(BJ), 0.43 eV (19%) in rev-vdW-DF2, 0.49 eV (21%) in RPBE. Of 8 differences over 0.3 eV between those cases, r²SCAN+rVV10 had the right sign in 8, and was off by 0.63 eV (39%) on average. Most of the references rest on desorption peaks with an assumed prefactor, and are uncertain by about 15%. The largest misses, on diamond, are each for one mechanism. RPBE has no dispersion term, so can put a state that dispersion binds, as it does a large adsorbed molecule, far too high. The methods' agreement is therefore also counted without it."}], "members": [{"member": "H", "note": "Its own record lists a doubt.", "r²SCAN+rVV10": 2.53, "CCSD(T) on a cluster": 2.56, "HSE06-D3(BJ)": 2.62, "rev-vdW-DF2": 2.23, "ωB97M-V on a cluster": 2.61}, {"member": "none", "r²SCAN+rVV10": 2.31, "HSE06-D3(BJ)": 2.38, "rev-vdW-DF2": 1.98, "RPBE": 1.55}], "agreement": {"margin": 0.03, "all methods but CCSD(T) on a cluster and ωB97M-V on a cluster and RPBE": {"on_each_member's_sign": {"agree": 2, "disagree": 0}, "on_each_pair's_order": {"agree": 1, "disagree": 0}}, "all methods": {"on_each_member's_sign": {"agree": 2, "disagree": 0}, "on_each_pair's_order": {"agree": 1, "disagree": 0}}, "HSE06-D3(BJ) against r²SCAN+rVV10": {"on_each_member's_sign": {"agree": 2, "disagree": 0}, "on_each_pair's_order": {"agree": 1, "disagree": 0}, "mean_difference": 0.08, "mean_absolute_difference_as_percent_of_the_mean_size": 3.3, "mean_absolute_difference_in_changes_between_members_as_percent_of_their_mean_size": 9.1}, "rev-vdW-DF2 against r²SCAN+rVV10": {"on_each_member's_sign": {"agree": 2, "disagree": 0}, "on_each_pair's_order": {"agree": 1, "disagree": 0}, "mean_difference": -0.315, "mean_absolute_difference_as_percent_of_the_mean_size": 13.0, "mean_absolute_difference_in_changes_between_members_as_percent_of_their_mean_size": 13.6}}}, {"quantity": "the reaction energy, in eV", "methods_and_checks": [{"for": ["H"], "about": "Plane-wave PAW DFT on slabs in the DFT code, with no zero-point terms. A learned potential proposed the structures, r²SCAN+rVV10 converged them, and any other method is a single point on those. This sort of step missed our check against measurements. Against 6 measured barriers to the desorption of H₂ from Si, Ge and diamond, and of HCl and HBr from Ge, with zero-point terms added and the lowest of our mechanisms for each, r²SCAN+rVV10 was off by 0.33 eV on average (15% of their mean size), and too high in 4. On the same structures the error was 0.34 eV (15%) in HSE06-D3(BJ), 0.43 eV (19%) in rev-vdW-DF2, 0.49 eV (21%) in RPBE. Of 8 differences over 0.3 eV between those cases, r²SCAN+rVV10 had the right sign in 8, and was off by 0.63 eV (39%) on average. Most of the references rest on desorption peaks with an assumed prefactor, and are uncertain by about 15%. The largest misses, on diamond, are each for one mechanism. RPBE has no dispersion term, so can put a state that dispersion binds, as it does a large adsorbed molecule, far too high. The methods' agreement is therefore also counted without it. A value “on a cluster” is a hybrid's on the slab, corrected to the named method on a cluster that is cut from it, and so isn't independent of that hybrid's."}, {"for": ["none"], "about": "Plane-wave PAW DFT on slabs in the DFT code, with no zero-point terms. A learned potential proposed the structures, r²SCAN+rVV10 converged them, and any other method is a single point on those. This sort of step missed our check against measurements. Against 6 measured barriers to the desorption of H₂ from Si, Ge and diamond, and of HCl and HBr from Ge, with zero-point terms added and the lowest of our mechanisms for each, r²SCAN+rVV10 was off by 0.33 eV on average (15% of their mean size), and too high in 4. On the same structures the error was 0.34 eV (15%) in HSE06-D3(BJ), 0.43 eV (19%) in rev-vdW-DF2, 0.49 eV (21%) in RPBE. Of 8 differences over 0.3 eV between those cases, r²SCAN+rVV10 had the right sign in 8, and was off by 0.63 eV (39%) on average. Most of the references rest on desorption peaks with an assumed prefactor, and are uncertain by about 15%. The largest misses, on diamond, are each for one mechanism. RPBE has no dispersion term, so can put a state that dispersion binds, as it does a large adsorbed molecule, far too high. The methods' agreement is therefore also counted without it."}], "members": [{"member": "H", "note": "Its own record lists a doubt.", "r²SCAN+rVV10": 2.53, "CCSD(T) on a cluster": 2.56, "HSE06-D3(BJ)": 2.62, "rev-vdW-DF2": 2.19, "RPBE": 1.79, "ωB97M-V on a cluster": 2.61}, {"member": "none", "r²SCAN+rVV10": 2.31, "HSE06-D3(BJ)": 2.38, "rev-vdW-DF2": 1.98, "RPBE": 1.55}], "agreement": {"margin": 0.03, "all methods but CCSD(T) on a cluster and RPBE and ωB97M-V on a cluster": {"on_each_member's_sign": {"agree": 2, "disagree": 0}, "on_each_pair's_order": {"agree": 1, "disagree": 0}}, "all methods": {"on_each_member's_sign": {"agree": 2, "disagree": 0}, "on_each_pair's_order": {"agree": 1, "disagree": 0}}, "HSE06-D3(BJ) against r²SCAN+rVV10": {"on_each_member's_sign": {"agree": 2, "disagree": 0}, "on_each_pair's_order": {"agree": 1, "disagree": 0}, "mean_difference": 0.08, "mean_absolute_difference_as_percent_of_the_mean_size": 3.3, "mean_absolute_difference_in_changes_between_members_as_percent_of_their_mean_size": 9.1}, "rev-vdW-DF2 against r²SCAN+rVV10": {"on_each_member's_sign": {"agree": 2, "disagree": 0}, "on_each_pair's_order": {"agree": 1, "disagree": 0}, "mean_difference": -0.335, "mean_absolute_difference_as_percent_of_the_mean_size": 13.8, "mean_absolute_difference_in_changes_between_members_as_percent_of_their_mean_size": 4.5}, "RPBE against r²SCAN+rVV10": {"on_each_member's_sign": {"agree": 2, "disagree": 0}, "on_each_pair's_order": {"agree": 1, "disagree": 0}, "mean_difference": -0.75, "mean_absolute_difference_as_percent_of_the_mean_size": 31.0, "mean_absolute_difference_in_changes_between_members_as_percent_of_their_mean_size": 9.1}}}]}